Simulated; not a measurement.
{"formula": "Sr2HoMoO6", "space_group": "P2_1/c", "property": "electric field gradients and quadrupole couplings", "method": {"name": "r²SCAN+U (U = 2.7 eV on Mo)", "program": "our DFT code", "known_error": "In our tests on 74 crystals, none a known magnet or with a U, 83 quadrupole couplings lay typically 10% from the measured ones, but small ones can be far off, and in four salts with nearly degenerate d orbitals Fe's Mössbauer splittings were mostly 1.6 to 3 times too large."}, "notes": ["The gradients are for atoms at rest. Vzz is the tensor's principal value of largest size. A coupling is the size of eQVzz/h, for the isotope's tabulated quadrupole moment Q (Stone, IAEA, INDC(NDS)-0833, 2021). A site's number counts its element's sites in the structure's order.", "The gradients are those of the magnetic state, whose order, uneven filling of the orbitals or slight distortion can give a site a gradient or an asymmetry that the structure's symmetry forbids. Where it makes a site's atoms differ, the largest is given. An NQR line leaves out the hyperfine field of that order, which would split it.", "Any hyperfine field from the 4f moments of Ho is left out.", "The remaining notes are on the crystal's structure and ground state.", "Ho is calculated as trivalent, with its 4f electrons held in the core, so their moment and levels are left out. Its PAW file is pslibrary's, regenerated with an added f projector that was set by agreement with VASP.", "The gap in r²SCAN+U may be too narrow, but a U on Mo or W can also open a gap in a crystal that is really a metal.", "r²SCAN+U can choose the wrong magnetic order, or give one to a crystal that really has none.", "A U can give moments to a compound with one d electron that really has none, as it does the metal SrVO₃, and VO₂, whose ions really pair."], "caution": "Some of these results are doubtful; see the notes after them.", "structure": {"cell": {"a": 5.764, "b": 5.803, "c": 10.098, "beta": 125.07}, "sites": [["Sr", "4e", 0.2524, 0.0351, 0.7476], ["Ho", "2a", 0, 0, 0], ["Mo", "2d", 0.5, 0, 0.5], ["O", "4e", 0.1906, 0.0194, 0.262], ["O", "4e", 0.2578, 0.6962, 0.0379], ["O", "4e", 0.3502, 0.2297, 0.0373]], "relaxed_in": "r²SCAN+U (U = 2.7 eV on Mo)", "starting_structure": "a calculated one from the Open Quantum Materials Database"}, "values": {"sites": {"Sr": {"Vzz_1e21_V_per_m2": -4.92, "asymmetry": 0.46, "isotope": "87Sr", "quadrupole_coupling_size_MHz": 36.3, "highest_NQR_line_MHz": 5.94}, "Ho": {"Vzz_1e21_V_per_m2": null}, "Mo": {"Vzz_1e21_V_per_m2": 9.85, "asymmetry": 0.27, "isotope": "95Mo", "quadrupole_coupling_size_MHz": 5.24, "highest_NQR_line_MHz": 1.55}, "O1": {"Vzz_1e21_V_per_m2": -2.22, "asymmetry": 0.91, "Vzz_axis": "at 86° to its shortest bond (to Mo)", "isotope": "17O", "quadrupole_coupling_size_MHz": 1.37, "highest_NQR_line_MHz": 0.369}, "O2": {"Vzz_1e21_V_per_m2": -2.06, "asymmetry": 0.87, "Vzz_axis": "at 85° to its shortest bond (to Mo)", "isotope": "17O", "quadrupole_coupling_size_MHz": 1.27, "highest_NQR_line_MHz": 0.344}, "O3": {"Vzz_1e21_V_per_m2": -0.79, "asymmetry": 0.31, "Vzz_axis": "at 82° to its shortest bond (to Mo)", "isotope": "17O", "quadrupole_coupling_size_MHz": 0.489, "highest_NQR_line_MHz": 0.144}}}, "ground_state": {"method": "r²SCAN+U", "program": "our DFT code", "energy_above_hull_meV_per_atom": 0, "magnetic_order_without_4f_moments": "ferromagnetic"}, "notes_on_the_results": {"notes": ["In 10²¹ V/m², Vzz comes out as +11.7 (asymmetry 0.30) at Ho. That isn't given as a value, since the 4f electrons are frozen as a round shell, which leaves out their own gradient.", "By Löwdin's projections, O1's p orbital along the axis of Vzz holds 1.70 electrons, and the two across it 1.64 each on average; O2's p orbital along the axis of Vzz holds 1.70 electrons, and the two across it 1.64 each on average; O3's p orbital along the axis of Vzz holds 1.66 electrons, and the two across it 1.64 each on average. These counts move charge from anions to cations, so they compare only between sites with like neighbours, and to about 0.03 electron. In our tests an imbalance of under 0.2 electron followed the gradient poorly.", "Where the asymmetry is near 1, Vzz's sign and axis say little.", "The remaining notes are on the crystal's structure and ground state.", "The electrons with a U may settle in several states, and this is the lowest that a search found in this cell."]}, "run_times": {"this_property": ["Our DFT code, r²SCAN+U single point with electric field gradients (20 atoms, 192 k-points, spin-polarised): 38 s on 16 vCPUs (AMD EPYC).", "Our DFT code, r²SCAN+U single point (20 atoms, 192 k-points, spin-polarised): 64 s on 16 vCPUs (AMD EPYC).", "Together these used 27 vCPU-minutes."]}}